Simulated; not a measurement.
{"formula": "SrGa2", "space_group": "P6/mmm", "property": "relaxed structure and formation energy", "method": {"name": "r²SCAN", "program": "dft", "known_error": "On alloys and other crystals with few anions or none in our tests, it missed measured formation enthalpies by 0.05 eV per atom and volumes by 1.5% on average."}, "notes": ["A learned potential took the relaxation's first steps, and DFT finished it. No distortion of lower symmetry was looked for, except any that an order of spins or orbitals brings, so the crystal may be unstable against one.", "The hull is built from a list of measured and predicted phases of these elements, in the same method. Most of those were relaxed by a learned potential and then loosely by DFT, which in a few left the potential's cell as it was.", "The states at the Fermi level are averaged over about 0.1 eV."], "values": {"formation_energy_eV_per_atom": -0.602, "energy_above_hull_meV_per_atom": 0, "cohesive_energy_eV_per_atom": 3.09, "band_gap_eV": 0.0, "states_at_fermi_level_per_eV_per_atom": 0.38, "unenhanced_sommerfeld_coefficient_mJ_per_K2_per_mol_of_atoms": 0.91, "density_g_per_cm3": 4.9, "volume_Å3_per_atom": 25.67, "magnetic_order": "none", "dimensions_of_bonding": 3, "is_polar": false, "nearest_neighbours_Å": {"Ga–Ga": 2.49, "Sr–Ga": 3.45}, "neighbours": {"Sr": "12 Ga at 3.45 Å", "Ga": "3 Ga at 2.49 Å and 6 Sr at 3.45 Å"}, "lowest_mixture_of_other_formulas": [{"formula": "Sr5Ga9", "space_group": "Cmcm", "share_of_atoms": 0.718, "formation_energy_eV_per_atom": -0.55, "structure_is_by_analogy": true}, {"formula": "Sr3Ga8", "space_group": "Immm", "share_of_atoms": 0.282, "formation_energy_eV_per_atom": -0.542, "structure_is_by_analogy": true}], "energy_above_that_mixture_meV_per_atom": -55}, "structure": {"cell": {"a": 4.313, "c": 4.78}, "sites": [["Sr", "1a", 0, 0, 0], ["Ga", "2d", "1/3", "2/3", 0.5]], "relaxed_in": "r²SCAN", "before_relaxation": {"source": "a calculated one from the Materials Project", "space_group": "P6/mmm", "cell": {"a": 4.308, "c": 4.801}, "sites": [["Sr", "1a", 0, 0, 0], ["Ga", "2d", "1/3", "2/3", 0.5]]}}, "measured": ["The measured melting point is 1316 K, by differential scanning calorimetry (Haarmann et al., Chemistry – A European Journal, 2009)."], "notes_on_the_results": {"notes": ["The formation energy is relative to fcc Sr (ferromagnetic in r²SCAN, unlike the real metal; the moments lower it by about 8 meV per atom) and α-Ga.", "Learned potentials relaxed some other structures of this formula and put them higher, and DFT didn't calculate them, so one may still be lower. The nearest is in space group Imma, and is estimated to lie about 45 meV per atom higher.", "The relaxed crystal is itself among the listed phases, one from the Materials Project, and the Materials Project or the COD lists a sample in its space group.", "No moments survive from a start with parallel spins."]}, "run_times": {"relaxation_and_ground_state": ["r²SCAN single point, 3 runs (3 atoms): from 2 s (8×8×8 k-mesh, light settings) to 4 s (8×8×8 k-mesh, spin-polarised, light settings) on 4 vCPUs (AMD EPYC), summing to 9 s.", "r²SCAN relaxation (3 atoms, 648 k-points, 4 steps): 16 s on 4 vCPUs (Intel Xeon).", "r²SCAN relaxation (3 atoms, 3,584 k-points, 4 steps): 18 s on 16 vCPUs (Intel Xeon).", "r²SCAN single point with band energies (3 atoms, 648 k-points, bands at 228 k-points): 12 s on 4 vCPUs (Intel Xeon).", "Together these used 7.3 vCPU-minutes."]}}